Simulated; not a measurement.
{"formula": "La3Pd20Si6", "space_group": "Fm-3m", "property": "electric field gradients and quadrupole couplings", "method": {"name": "r²SCAN", "program": "our DFT code", "known_error": "In our tests on 74 crystals, 83 quadrupole couplings of various elements lay typically 10% from the measured ones, and within 25% four times in five, though small ones can be far off."}, "notes": ["The gradients are for atoms at rest. Vzz is the tensor's principal value of largest size. A coupling is the size of eQVzz/h, for the isotope's tabulated quadrupole moment Q (Stone, IAEA, INDC(NDS)-0833, 2021). A site's number counts its element's sites in the structure's order."], "caution": "Some of these results are doubtful; see the notes after them.", "structure": {"cell": {"a": 12.36}, "sites": [["La", "4a", 0, 0, 0], ["La", "8c", 0.25, 0.25, 0.25], ["Pd", "32f", 0.3859, 0.3859, 0.3859], ["Pd", "48h", 0, 0.1738, 0.1738], ["Si", "24e", 0.2675, 0, 0]], "relaxed_in": "r²SCAN", "starting_structure": "a calculated one from the Materials Project"}, "values": {"sites": {"La1": {"Vzz_1e21_V_per_m2": 0.0}, "La2": {"Vzz_1e21_V_per_m2": 0.0}, "Pd1": {"Vzz_1e21_V_per_m2": 7.72, "asymmetry": 0.0, "Vzz_axis": "along ⟨111⟩", "isotope": "105Pd", "quadrupole_coupling_size_MHz": 123, "highest_NQR_line_MHz": 37.0}, "Pd2": {"Vzz_1e21_V_per_m2": 2.11, "asymmetry": 0.37, "Vzz_axis": "along ⟨110⟩ (towards a neighbouring Pd)", "isotope": "105Pd", "quadrupole_coupling_size_MHz": 33.7, "highest_NQR_line_MHz": 9.85}, "Si": {"Vzz_1e21_V_per_m2": 1.32, "asymmetry": 0.0}}}, "ground_state": {"method": "r²SCAN", "program": "our DFT code", "energy_above_hull_meV_per_atom": 0, "magnetic_order": "none"}, "notes_on_the_results": {"notes": ["At Pd2, a coarser mesh of k-points changes the gradient by 6%.", "By Löwdin's projections, Pd1's d orbitals hold 9.30 electrons, and dxy + dx²−y² − (dxz + dyz)/2 − dz² is −0.08, with z along the axis of Vzz; Pd2's d orbitals hold 9.35 electrons, and dxy + dx²−y² − (dxz + dyz)/2 − dz² is −0.01, with z along the axis of Vzz. These counts move charge from anions to cations, so they compare only between sites with like neighbours, and to about 0.03 electron. A positive imbalance makes Vzz more positive, but uneven p orbitals, which aren't counted, often outweigh it.", "The gradient at Pd1 and Pd2 is what is left of large parts that cancel. In our repeats of gradients over 0.3 × 10²¹ V/m² that passed our other checks, our DFT code's and VASP's sizes differed by over a quarter at 3 of 36 sites of Pd and 12 of 55 of Pt.", "At Si, a coarser mesh of k-points may change the gradient by up to a quarter, or by 0.04 × 10²¹ V/m² where it is small."]}, "run_times": {"this_property": ["Our DFT code, r²SCAN single point with electric field gradients (29 atoms, 6×6×6 k-mesh): 17 s on 16 vCPUs (Intel Xeon).", "Our DFT code, r²SCAN single point with electric field gradients (29 atoms, 5×5×5 k-mesh): 39 s on 4 vCPUs (Intel Xeon).", "Our DFT code, r²SCAN single point (29 atoms, 6×6×6 k-mesh): 23 s on 16 vCPUs (Intel Xeon).", "Together these used 13 vCPU-minutes."]}}